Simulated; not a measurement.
{"formula": "ScFeGa2", "space_group": "Pnma", "property": "Bader charges", "method": {"name": "r²SCAN, with Bader's analysis of the density", "program": "our DFT code", "known_error": "In our tests on over 100 crystals, our DFT code's and VASP's mean charges of an element differed by 0.01 e in the median, and by about 0.3 e at most, in perchlorates, where our DFT code's match a calculation with all the electrons."}, "notes": ["Sites are numbered by element in the order of the structure's list, and are given only where an element's atoms differ by 0.05 e or more.", "A Bader charge is not an oxidation state: in a salt it's usually smaller, and in an alloy it also counts how the atoms share the space.", "Our own script averages the atoms' charges, and gives any maximum of the density on a bond between two like atoms of a non-metal or metalloid to those atoms.", "Electrons between the atoms, as in an electride, count as an atom's unless the density has a maximum there.", "The remaining notes are on the crystal's structure and ground state.", "r²SCAN puts the magnetic metals Cr, Fe and Co too low in energy beside many of their compounds, so one that has been made can seem unstable, most of all where that element is among its competing phases.", "r²SCAN can give a metal moments that are too large, or that the real one lacks, and can choose the wrong order."], "structure": {"cell": {"a": 6.726, "b": 3.988, "c": 9.607}, "sites": [["Sc", "4c", 0.2175, 0.25, 0.1763], ["Fe", "4c", 0.4502, 0.25, 0.921], ["Ga", "4c", 0.0788, 0.25, 0.8325], ["Ga", "4c", 0.2838, 0.25, 0.4679]], "relaxed_in": "r²SCAN", "starting_structure": "a calculated one from the Alexandria database"}, "values": {"mean_charges_e": {"Sc": 1.51, "Fe": -0.17, "Ga": -0.67}, "charges_of_unlike_sites_e": {"Ga1": -0.78, "Ga2": -0.56}, "mean_basin_volumes_Å3": {"Sc": 11.4, "Fe": 15.4, "Ga": 18.8}}, "ground_state": {"method": "r²SCAN", "program": "our DFT code", "energy_above_hull_meV_per_atom": 49, "magnetic_order": "ferromagnetic"}, "run_times": {"this_property": ["Our DFT code, r²SCAN single point with Bader charges (16 atoms, 360 k-points, spin-polarised): 55 s on 16 vCPUs (AMD EPYC)."]}}